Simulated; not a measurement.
{"formula": "AgMgAsO4", "space_group": "I-4", "property": "orbital make-up of the electronic states", "method": {"name": "r²SCAN, with Löwdin's projections of the states", "program": "our DFT code", "known_error": "In our tests on 61 crystals, our DFT code and VASP agreed within 0.05 eV on a centre and 1 point on a share nine times in ten, but another choice of orbitals often changes a share by 10 to 60% of itself, and typically moves a centre by 0.1 eV, or by 0.3 for an early metal's d and 0.7 for a metal's p."}, "notes": ["Our DFT code projects the states on free atoms' orbitals, made orthogonal by Löwdin's method, and our own script averages over energy, so counts and shares are approximate.", "A shell's centre is the mean energy of the middle 80% of its filled states, over all its element's atoms, and its marks are the means around their 10% and 90% points. Its count includes its share of the bonds, so a formally empty shell has one too.", "What a shell has below the lowest energy that is counted, as in the 2s bands of N, O and F, is left out, so its count can be short.", "Energies are from the valence-band top, and states are counted down to −12 eV, or −17 for As 4s. A shell may have gaps between its marks, so its centre is a mean and needn't be a level. Weight in a distant band can pull a mark far out, and the centre too.", "The shares of the highest filled and the lowest empty state are means over any states that are degenerate with them. Those within 0.3 eV can differ, since a flatter band nearby can outweigh that state.", "The remaining notes are on the crystal's structure and ground state.", "r²SCAN puts Cu's and Ag's filled d levels too high, so such a compound's gap is typically 0.8 to 1.5 eV too narrow, and can close."], "caution": "Some of these results are doubtful; see the notes after them.", "values": {"filled_shells": {"Ag 4d": {"electrons_per_atom": 9.9, "centre_eV": -1.18, "lower_mark_eV": -3.0, "upper_mark_eV": -0.3}, "As 4s": {"electrons_per_atom": 0.5, "centre_eV": -8.98, "lower_mark_eV": -9.1, "upper_mark_eV": -8.9}, "As 4p": {"electrons_per_atom": 1.2, "centre_eV": -5.48, "lower_mark_eV": -5.9, "upper_mark_eV": -3.7}, "O 2p": {"electrons_per_atom": 5.1, "centre_eV": -3.24, "lower_mark_eV": -6.2, "upper_mark_eV": -1.1}}, "shares_within_0.3_eV_of_the_valence_band_top_percent": {"Ag 4d": 64, "O 2p": 33, "As 4p": 1, "the rest": 2}, "shares_within_0.3_eV_of_the_conduction_band_bottom_percent": {"O 2p": 8, "As 4s": 7, "the rest": 85}, "shares_of_the_highest_filled_state_percent": {"Ag 4d": 63, "O 2p": 34, "the rest": 2}, "shares_of_the_lowest_empty_state_percent": {"As 4s": 6, "O 2p": 5, "the rest": 88}}, "structure": {"cell": {"a": 5.25, "c": 7.857}, "sites": [["Ag", "2a", 0, 0, 0], ["Mg", "2b", 0, 0, 0.5], ["As", "2c", 0, 0.5, 0.25], ["O", "8g", 0.1494, 0.2806, 0.3713]], "relaxed_in": "r²SCAN", "starting_structure": "a calculated one from the Alexandria database"}, "ground_state": {"method": "r²SCAN", "program": "our DFT code", "energy_above_hull_meV_per_atom": 55, "magnetic_order": "none"}, "notes_on_the_results": {"notes": ["The rest of the states lies in shells that aren't named, such as most elements' outer s, or in no orbital, as between the atoms. At the conduction-band bottom it is so large that the named shells are a poor description. Most metals' empty p shells aren't projected on, so their neighbours' counts and shares take in part of that weight."]}, "run_times": {"this_property": ["Our DFT code, r²SCAN single point with density of states (7 atoms, 7×7×7 k-mesh, 14×14×14 k-mesh for the density of states): 15 s on 16 vCPUs (AMD EPYC)."]}}